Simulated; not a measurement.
{"series": "Capture at the (-1/-2) level of defects on a site of Al in α-Al₂O₃", "what_changes": "the atom that is put in", "about": "These values are gathered from the members' own records, and the series may have further members that aren't given here. A pair of members is compared in the methods that have both. The methods disagree on it if two put it in opposite orders, each by more than any stated margin, and it's otherwise too close to tell if one is within that margin. Signs are counted likewise. A percentage is null where the mean size is within the margin. Agreement between methods doesn't show that they're right.", "quantities": [{"quantity": "the level above the valence band, in eV", "methods_and_checks": ["DFT, in supercells of 120 to 224 sites, with the screened hybrid HSE06, r²SCAN with 1/ε∞ of exact exchange (DD-r²SCAN), the middle-range hybrid HISS and plain r²SCAN. Each has its own band edges and its own curves, along the line between the two charges' minima. A small v is a vacancy. HSE06's levels passed their lab check, missing 55 measured ones, mostly in Si, Ge and GaN, by 0.13 eV on average (10% of the gap), while HISS's and r²SCAN's failed it. HSE06's differences within a host missed by 0.14 eV, nearly their own mean size, its only three in oxides were about 0.4 eV too shallow, and no gate oxide or silicon nitride was checked."], "members": [{"member": "v_Al", "note": "Its own record has further notes.", "HSE06": 1.63, "DD-r²SCAN": 2.72, "HISS": 2.17, "r²SCAN": 0.97}, {"member": "Li_Al", "note": "Its own record has further notes.", "HSE06": 1.46, "DD-r²SCAN": 2.53, "HISS": 1.98}, {"member": "Na_Al", "note": "Its own record has further notes.", "HSE06": 1.52, "DD-r²SCAN": 2.53, "HISS": 1.99, "r²SCAN": 0.92}, {"member": "Si_Al", "note": "Its own record has further notes. In Si_Al(-1), Si has left its site.", "HSE06": 7.74, "DD-r²SCAN": 8.8, "HISS": 8.47, "r²SCAN": 6.87}, {"member": "P_Al", "HSE06": 6.15, "DD-r²SCAN": 7.32, "HISS": 6.85, "r²SCAN": 5.45}, {"member": "Cr_Al", "HSE06": 7.77, "DD-r²SCAN": 8.98, "HISS": 8.55, "r²SCAN": 6.94}, {"member": "Fe_Al", "HSE06": 7.53, "DD-r²SCAN": 8.92, "HISS": 8.2, "r²SCAN": 6.56}, {"member": "Co_Al", "HSE06": 6.75, "DD-r²SCAN": 8.11, "HISS": 7.39, "r²SCAN": 5.74}, {"member": "Ni_Al", "HSE06": 7.07, "DD-r²SCAN": 8.63, "HISS": 7.63, "r²SCAN": 6.4}, {"member": "Cu_Al", "HSE06": 5.1, "DD-r²SCAN": 6.48, "HISS": 5.66, "r²SCAN": 4.3}, {"member": "Ga_Al", "note": "-1 is never the stable charge.", "HSE06": 7.18, "DD-r²SCAN": 8.43, "HISS": 7.91, "r²SCAN": 6.45}, {"member": "Ge_Al", "note": "-2 is never the stable charge.", "HSE06": 7.78, "DD-r²SCAN": 8.74, "HISS": 8.42, "r²SCAN": 6.96}, {"member": "As_Al", "HSE06": 6.37, "DD-r²SCAN": 7.46, "HISS": 7.01, "r²SCAN": 5.65}, {"member": "Mo_Al", "HSE06": 7.81, "DD-r²SCAN": 9.06, "HISS": 8.62, "r²SCAN": 7.06}, {"member": "Tc_Al", "note": "Its own record has further notes.", "HSE06": 6.84, "DD-r²SCAN": 8.05, "HISS": 7.63, "r²SCAN": 6.07}, {"member": "Ru_Al", "note": "-2 is never the stable charge.", "HSE06": 7.83, "DD-r²SCAN": 8.83, "HISS": 8.52, "r²SCAN": 7.03}, {"member": "Rh_Al", "note": "Its own record has further notes.", "HSE06": 6.17, "DD-r²SCAN": 6.98, "HISS": 6.77, "r²SCAN": 5.37}, {"member": "Pd_Al", "HSE06": 5.73, "DD-r²SCAN": 6.87, "HISS": 6.35, "r²SCAN": 5.11}, {"member": "Ag_Al", "HSE06": 3.72, "DD-r²SCAN": 4.67, "HISS": 4.27, "r²SCAN": 3.12}, {"member": "In_Al", "note": "-1 is never the stable charge.", "HSE06": 7.37, "DD-r²SCAN": 8.67, "HISS": 8.21, "r²SCAN": 6.63}, {"member": "Sb_Al", "HSE06": 6.94, "DD-r²SCAN": 8.07, "HISS": 7.61, "r²SCAN": 6.25}, {"member": "Hf_Al", "note": "It's outside the gap in r²SCAN.", "HSE06": 7.96, "DD-r²SCAN": 9.1, "HISS": 8.74, "r²SCAN": 7.17}, {"member": "Ta_Al", "note": "Its own record has further notes.", "HSE06": 7.79, "DD-r²SCAN": 9.08, "HISS": 8.65, "r²SCAN": 6.99}, {"member": "W_Al", "note": "-2 is never the stable charge. Its own record has further notes. It's outside the gap in r²SCAN.", "HSE06": 8.06, "DD-r²SCAN": 9.41, "HISS": 9.01, "r²SCAN": 7.21}, {"member": "Re_Al", "HSE06": 7.11, "DD-r²SCAN": 8.33, "HISS": 7.95, "r²SCAN": 6.33}, {"member": "Ir_Al", "note": "-2 is never the stable charge. Its own record has further notes.", "HSE06": 7.1, "DD-r²SCAN": 8.02, "HISS": 7.82, "r²SCAN": 6.27}, {"member": "Pt_Al", "note": "-2 is never the stable charge.", "HSE06": 6.09, "DD-r²SCAN": 7.28, "HISS": 6.85, "r²SCAN": 5.35}, {"member": "Au_Al", "HSE06": 4.11, "DD-r²SCAN": 5.14, "HISS": 4.78, "r²SCAN": 3.44}, {"member": "Hg_Al", "HSE06": 7.35, "DD-r²SCAN": 8.52, "HISS": 8.2, "r²SCAN": 6.45}, {"member": "Bi_Al", "HSE06": 7.23, "DD-r²SCAN": 8.4, "HISS": 7.94, "r²SCAN": 6.55}]}, {"quantity": "the mean of the two charges' relaxation energies, in eV", "methods_and_checks": ["DFT, in supercells of 120 to 224 sites, with the screened hybrid HSE06, r²SCAN with 1/ε∞ of exact exchange (DD-r²SCAN), the middle-range hybrid HISS and plain r²SCAN. Each has its own band edges and its own curves, along the line between the two charges' minima. A small v is a vacancy. These missed their lab check: 20 in HSE06, mostly in GaN, were too large by 0.17 eV on average (53% of their mean), as an offset and not a factor, though changes within a host were good to 28%."], "members": [{"member": "v_Al", "note": "Its own record has further notes.", "HSE06": 1.2, "DD-r²SCAN": 1.65, "HISS": 1.64, "r²SCAN": 0.57}, {"member": "Li_Al", "note": "Its own record has further notes. r²SCAN's rests on an extended curve.", "HSE06": 1.26, "DD-r²SCAN": 1.64, "r²SCAN": 0.58}, {"member": "Na_Al", "note": "Its own record has further notes.", "HSE06": 1.32, "DD-r²SCAN": 1.59, "HISS": 1.59, "r²SCAN": 0.6}, {"member": "Si_Al", "note": "Its own record has further notes. In Si_Al(-1), Si has left its site. HSE06's, DD-r²SCAN's, HISS's and r²SCAN's rest on an extended curve.", "DD-r²SCAN": 2.7, "HISS": 2.73, "r²SCAN": 2.36}, {"member": "P_Al", "DD-r²SCAN": 1.97, "HISS": 1.98, "r²SCAN": 1.74}, {"member": "Cr_Al", "note": "HSE06's and r²SCAN's rest on an extended curve.", "HSE06": 1.83, "DD-r²SCAN": 1.84, "HISS": 1.88, "r²SCAN": 1.74}, {"member": "Fe_Al", "HSE06": 1.16, "DD-r²SCAN": 1.23, "HISS": 1.22, "r²SCAN": 1.12}, {"member": "Co_Al", "HSE06": 1.11, "DD-r²SCAN": 1.16, "HISS": 1.16}, {"member": "Ni_Al", "note": "r²SCAN's rests on an extended curve.", "HSE06": 1.49, "DD-r²SCAN": 1.54, "HISS": 1.56, "r²SCAN": 1.44}, {"member": "Cu_Al", "HSE06": 1.56, "HISS": 1.64, "r²SCAN": 1.53}, {"member": "Ga_Al", "note": "-1 is never the stable charge. r²SCAN's rests on an extended curve.", "HSE06": 1.63, "DD-r²SCAN": 1.79, "HISS": 1.83, "r²SCAN": 1.57}, {"member": "Ge_Al", "note": "-2 is never the stable charge. HSE06's, HISS's and r²SCAN's rest on an extended curve.", "HSE06": 1.81, "DD-r²SCAN": 1.98, "HISS": 1.97, "r²SCAN": 1.8}, {"member": "As_Al", "HSE06": 1.61, "DD-r²SCAN": 1.68, "HISS": 1.69, "r²SCAN": 1.58}, {"member": "Mo_Al", "note": "r²SCAN's rests on an extended curve.", "HSE06": 1.17, "DD-r²SCAN": 1.22, "HISS": 1.21, "r²SCAN": 1.15}, {"member": "Tc_Al", "note": "Its own record has further notes.", "HSE06": 1.23, "DD-r²SCAN": 1.29, "HISS": 1.28, "r²SCAN": 1.22}, {"member": "Ru_Al", "note": "-2 is never the stable charge. HSE06's and r²SCAN's rest on an extended curve.", "HSE06": 1.69, "r²SCAN": 1.63}, {"member": "Rh_Al", "note": "Its own record has further notes.", "HSE06": 1.64, "DD-r²SCAN": 1.73, "HISS": 1.74, "r²SCAN": 1.56}, {"member": "Pd_Al", "HSE06": 1.51, "DD-r²SCAN": 1.6, "HISS": 1.6, "r²SCAN": 1.45}, {"member": "Ag_Al", "HSE06": 1.49, "DD-r²SCAN": 1.59, "HISS": 1.61, "r²SCAN": 1.36}, {"member": "In_Al", "note": "-1 is never the stable charge.", "HSE06": 1.37, "HISS": 1.54, "r²SCAN": 1.28}, {"member": "Sb_Al", "HSE06": 1.53, "HISS": 1.63}, {"member": "Hf_Al", "note": "r²SCAN's rests on an extended curve.", "HSE06": 1.28, "DD-r²SCAN": 1.36, "HISS": 1.32, "r²SCAN": 1.33}, {"member": "Ta_Al", "note": "Its own record has further notes. HSE06's, DD-r²SCAN's, HISS's and r²SCAN's rest on an extended curve."}, {"member": "W_Al", "note": "-2 is never the stable charge. Its own record has further notes. r²SCAN's rests on an extended curve.", "HSE06": 1.83, "HISS": 1.92}, {"member": "Re_Al", "HSE06": 1.19, "DD-r²SCAN": 1.23, "HISS": 1.24, "r²SCAN": 1.16}, {"member": "Ir_Al", "note": "-2 is never the stable charge. Its own record has further notes. HISS's and r²SCAN's rest on an extended curve.", "HSE06": 1.84, "DD-r²SCAN": 1.95, "HISS": 1.96, "r²SCAN": 1.79}, {"member": "Pt_Al", "note": "-2 is never the stable charge.", "HSE06": 2.09, "DD-r²SCAN": 2.11, "HISS": 2.09, "r²SCAN": 2.09}, {"member": "Au_Al", "HSE06": 1.64, "DD-r²SCAN": 1.73, "HISS": 1.75, "r²SCAN": 1.53}, {"member": "Hg_Al", "note": "r²SCAN's rests on an extended curve.", "HSE06": 1.32, "DD-r²SCAN": 1.44, "HISS": 1.47, "r²SCAN": 1.28}, {"member": "Bi_Al", "DD-r²SCAN": 1.59, "HISS": 1.61, "r²SCAN": 1.47}]}, {"quantity": "the classical barrier to capturing an electron, in eV, where the level is in the gap and the curves give one under 2.5", "methods_and_checks": ["DFT, in supercells of 120 to 224 sites, with the screened hybrid HSE06, r²SCAN with 1/ε∞ of exact exchange (DD-r²SCAN), the middle-range hybrid HISS and plain r²SCAN. Each has its own band edges and its own curves, along the line between the two charges' minima. A small v is a vacancy. These missed their lab check: half of 16 in HSE06 were 0.12 to 2.3 eV where the measured activation energy is under 0.09, so a high one doesn't show that the real capture is slow."], "members": [{"member": "v_Al", "note": "Its own record has further notes. HSE06's is over 2.5."}, {"member": "Li_Al", "note": "Its own record has further notes. HSE06's is over 2.5."}, {"member": "Na_Al", "note": "Its own record has further notes. HSE06's is over 2.5."}, {"member": "Si_Al", "note": "Its own record has further notes. In Si_Al(-1), Si has left its site. HSE06's and r²SCAN's rest on an extended curve."}, {"member": "P_Al", "HSE06": 0.02, "r²SCAN": 0.0}, {"member": "Cr_Al", "note": "r²SCAN's rests on an extended curve.", "DD-r²SCAN": 0.07}, {"member": "Fe_Al", "HSE06": 0.07, "DD-r²SCAN": 0.0, "HISS": 0.0, "r²SCAN": 0.06}, {"member": "Co_Al", "HSE06": 0.02, "r²SCAN": 0.03}, {"member": "Ni_Al", "note": "HISS's and r²SCAN's rest on an extended curve.", "HSE06": 0.03, "DD-r²SCAN": 0.0, "HISS": 0.02, "r²SCAN": 0.08}, {"member": "Cu_Al"}, {"member": "Ga_Al", "note": "-1 is never the stable charge.", "HSE06": 0.08, "DD-r²SCAN": 0.0, "HISS": 0.01}, {"member": "Ge_Al", "note": "-2 is never the stable charge. r²SCAN's rests on an extended curve.", "DD-r²SCAN": 0.06}, {"member": "As_Al", "HSE06": 0.01, "r²SCAN": 0.0}, {"member": "Mo_Al", "DD-r²SCAN": 0.0, "HISS": 0.03}, {"member": "Tc_Al", "note": "Its own record has further notes.", "HSE06": 0.0, "HISS": 0.07, "r²SCAN": 0.0}, {"member": "Ru_Al", "note": "-2 is never the stable charge. DD-r²SCAN's, HISS's and r²SCAN's rest on an extended curve.", "DD-r²SCAN": 0.03}, {"member": "Rh_Al", "note": "Its own record has further notes.", "HSE06": 0.01, "r²SCAN": 0.01}, {"member": "Pd_Al", "note": "HSE06's, DD-r²SCAN's, HISS's and r²SCAN's rest on an extended curve.", "r²SCAN": 0.06}, {"member": "Ag_Al"}, {"member": "In_Al", "note": "-1 is never the stable charge.", "HSE06": 0.07, "DD-r²SCAN": 0.0, "HISS": 0.01}, {"member": "Sb_Al", "HSE06": 0.02, "DD-r²SCAN": 0.05, "HISS": 0.01, "r²SCAN": 0.07}, {"member": "Hf_Al", "DD-r²SCAN": 0.01, "HISS": 0.06}, {"member": "Ta_Al", "note": "Its own record has further notes. DD-r²SCAN's rests on an extended curve."}, {"member": "W_Al", "note": "-2 is never the stable charge. Its own record has further notes. ", "DD-r²SCAN": 0.06}, {"member": "Re_Al", "HSE06": 0.01, "DD-r²SCAN": 0.08, "HISS": 0.01, "r²SCAN": 0.02}, {"member": "Ir_Al", "note": "-2 is never the stable charge. Its own record has further notes.", "DD-r²SCAN": 0.0, "HISS": 0.01}, {"member": "Pt_Al", "note": "-2 is never the stable charge. HSE06's, DD-r²SCAN's and HISS's rest on an extended curve.", "HSE06": 0.02, "r²SCAN": 0.0}, {"member": "Au_Al"}, {"member": "Hg_Al", "note": "DD-r²SCAN's and r²SCAN's rest on an extended curve.", "HSE06": 0.06, "DD-r²SCAN": 0.01, "HISS": 0.01, "r²SCAN": 0.06}, {"member": "Bi_Al", "HSE06": 0.06, "DD-r²SCAN": 0.01, "HISS": 0.0}]}, {"quantity": "the classical barrier to capturing a hole, in eV, where the level is in the gap and the curves give one under 2.5", "methods_and_checks": ["DFT, in supercells of 120 to 224 sites, with the screened hybrid HSE06, r²SCAN with 1/ε∞ of exact exchange (DD-r²SCAN), the middle-range hybrid HISS and plain r²SCAN. Each has its own band edges and its own curves, along the line between the two charges' minima. A small v is a vacancy. These missed their lab check: half of 16 in HSE06 were 0.12 to 2.3 eV where the measured activation energy is under 0.09, so a high one doesn't show that the real capture is slow."], "members": [{"member": "v_Al", "note": "Its own record has further notes. HSE06's, DD-r²SCAN's, HISS's and r²SCAN's rest on an extended curve.", "HSE06": 0.05, "HISS": 0.07}, {"member": "Li_Al", "note": "Its own record has further notes. HSE06's, DD-r²SCAN's, HISS's and r²SCAN's rest on an extended curve.", "HSE06": 0.03, "HISS": 0.03, "r²SCAN": 0.04}, {"member": "Na_Al", "note": "Its own record has further notes. HSE06's, DD-r²SCAN's, HISS's and r²SCAN's rest on an extended curve.", "HSE06": 0.04, "HISS": 0.04, "r²SCAN": 0.07}, {"member": "Si_Al", "note": "Its own record has further notes. In Si_Al(-1), Si has left its site. HSE06's is over 2.5."}, {"member": "P_Al", "note": "HSE06's is over 2.5."}, {"member": "Cr_Al", "note": "HSE06's is over 2.5."}, {"member": "Fe_Al", "note": "HSE06's is over 2.5."}, {"member": "Co_Al", "note": "HSE06's is over 2.5."}, {"member": "Ni_Al", "note": "HSE06's is over 2.5."}, {"member": "Cu_Al", "note": "HSE06's and r²SCAN's rest on an extended curve."}, {"member": "Ga_Al", "note": "-1 is never the stable charge. HSE06's is over 2.5."}, {"member": "Ge_Al", "note": "-2 is never the stable charge. HSE06's is over 2.5."}, {"member": "As_Al", "note": "HSE06's is over 2.5."}, {"member": "Mo_Al", "note": "HSE06's is over 2.5."}, {"member": "Tc_Al", "note": "Its own record has further notes. HSE06's is over 2.5."}, {"member": "Ru_Al", "note": "-2 is never the stable charge. HSE06's is over 2.5."}, {"member": "Rh_Al", "note": "Its own record has further notes. HSE06's is over 2.5."}, {"member": "Pd_Al", "note": "HSE06's is over 2.5."}, {"member": "Ag_Al", "note": "HSE06's, DD-r²SCAN's, HISS's and r²SCAN's rest on an extended curve."}, {"member": "In_Al", "note": "-1 is never the stable charge. HSE06's is over 2.5."}, {"member": "Sb_Al", "note": "HSE06's is over 2.5."}, {"member": "Hf_Al", "note": "HSE06's is over 2.5."}, {"member": "Ta_Al", "note": "Its own record has further notes. HSE06's is over 2.5."}, {"member": "W_Al", "note": "-2 is never the stable charge. Its own record has further notes. HSE06's is over 2.5."}, {"member": "Re_Al", "note": "HSE06's is over 2.5."}, {"member": "Ir_Al", "note": "-2 is never the stable charge. Its own record has further notes. HSE06's is over 2.5."}, {"member": "Pt_Al", "note": "-2 is never the stable charge. HSE06's and r²SCAN's rest on an extended curve."}, {"member": "Au_Al", "note": "HSE06's, HISS's and r²SCAN's rest on an extended curve."}, {"member": "Hg_Al", "note": "HSE06's is over 2.5."}, {"member": "Bi_Al", "note": "HSE06's is over 2.5."}]}]}